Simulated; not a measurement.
{"step": "MoBr4* → MoBr3* + Br*", "face": "Mo₅Si₃(110)", "about": "Part of a network of reactions for the thermal atomic layer deposition of Mo5Si3 on itself. The slab was cut from the crystal at rev-vdW-DF2's lattice (a = 9.661, c = 4.905 Å), and is 6.8 Å thick, with its lowest 39% of atoms held and Si outermost. In rev-vdW-DF2 it had the lowest surface energy of 18 endings of 3 low-index faces that aren't polar, each in its smallest cell, at chemical potentials midway between those of the film's equilibria with its two neighbouring solids. In rev-vdW-DF2's tests of this slab with Cl, CO and an adatom, a finer k-mesh than the energies' moved an energy of adsorption by up to 0.01 eV (0.7%), a wider cell (where the site was the same) by 0.010 eV (0.5%), and more held layers by 0.11 eV (5.8%), where the percentages are of those energies' mean size.", "method": "Plane-wave PAW DFT in our DFT code. rev-vdW-DF2 made the structures and vibrations, from starts that learned potentials proposed, and r²SCAN+rVV10, optB88-vdW and RPBE are single points on those structures. optB88-vdW is close kin to rev-vdW-DF2, so their agreement shows little, and RPBE has no dispersion, so it binds large fragments too weakly. A star marks what is adsorbed. Each fragment is alone in its cell on a clean face, where a film that grows is crowded and rough. Energies are electronic, with no zero-point energy unless they say so. The slab is Mo30Si24, with its lowest 21 atoms held, in a cell of 1.01 nm² by 22.5 Å, with a dipole correction. Its k-mesh is 2×2 shifted for structures and 3×3 for energies, which are extrapolated from a Gaussian smearing of 0.2 eV. Each energy had a search for lower electronic states. rev-vdW-DF2's also tested for a magnet, and the other methods have spin only where it found one. Wavenumbers are with the slab held still, so by the reduced mass the stretch of a bond to one of its atoms is too low, by up to about half where that atom is much the lighter. Reactants and products are each at their lowest found, and apart, from runs that aren't among those timed here. For a metal complex that any cycle doses, a whole silane, H2, O2, O3 and N2O, that is only among the forms in which it lands from the gas. Free molecules and solids were relaxed in rev-vdW-DF2 too, in cells and meshes of their own, and each method has one cutoff for them and the slab. Atoms count as bonded within 1.22 times the sum of their covalent radii plus 0.1 Å, and hollows of different stacking aren't told apart.", "search": "The learned potential PET-MAD began 18 scans and 40 guesses with the bonds half made, and refined the lowest, which it also tried at 24 other places. Another learned potential climbed from 32 copies of the lowest tops. DFT tried 4 of the lowest paths, and a lower one may exist. Moves between sites and conformers are taken to be faster than the step. One calculator jumped between all these structures, which is the likely cause of any warning on its trajectory's energy.", "known_errors": ["Against 15 barriers of small molecules on Ru, Rh, Ir and NiAl, derived from measurements (three are those of functionals that match molecular beams, one of them RPBE), the mean absolute error was 0.41 eV (46% of the mean size) in rev-vdW-DF2, 0.50 (55%) in r²SCAN+rVV10, 0.35 (39%) in optB88-vdW and 0.16 (18%) in RPBE. On average rev-vdW-DF2 put the 7 from the gas 0.56 eV (77%) too low, the 5 splittings on the surface 0.29 eV (31%) too low and the 3 recombinations 0.28 eV (22%) too high. In rev-vdW-DF2, 29 differences between them of over 0.2 eV (0.87 on average) were 58% off, and 86% had the right sign. So rev-vdW-DF2 missed our pass mark (0.2 eV and 25%, with differences under 50% off and 85% right in sign). RPBE met it. Trends between faces are barely tested. No measured case had a halogen, a precursor or a large ligand, or was on Mo or a silicide.", "In all 26 whole reactions that were checked against tabulated enthalpies (of metal halides, carbonyls and RuO₄), all four methods put the way from the gaseous precursor to the film too far uphill, by a mean 1.6 to 1.9 eV a molecule (47% to 57% of the mean size). Their spread doesn't show this error, and how it's shared among the steps is unknown.", "A random 162 steps were searched again on PET-MAD alone, about three times as hard and from another seed. In rev-vdW-DF2 its top was over 0.1 eV lower (about 14% of a typical barrier) in 24, and that much higher in 11. Only 10 of the lower ones were converged saddles that lead to the products, and those were at most 0.5 eV lower.", "As a test of the program alone, VASP made r²SCAN+rVV10 single points on the same structures for 1099 steps of smaller fragments without spin. Its barriers differed from our DFT code's by a mean 0.004 eV (0.6% of their mean size), and by at most 0.03."], "outcome": "In DFT a rough band between a minimum of the reactants and one of the products showed no saddle above both, so the top is the highest minimum on it.", "top_above_the_reactants_eV": {"rev-vdW-DF2": 0.36, "r²SCAN+rVV10": 0.28, "optB88-vdW": 0.41, "RPBE": 0.69, "range": "0.41 eV, 94% of their mean size (0.13 eV without RPBE)"}, "top_above_the_free_molecule_eV": {"rev-vdW-DF2": -2.81, "r²SCAN+rVV10": -2.76, "optB88-vdW": -2.72, "RPBE": -0.75, "range": "2.06 eV, 91% of their mean size (0.09 eV without RPBE)", "signs": "agree"}, "reaction_energy_eV": {"rev-vdW-DF2": -2.21, "r²SCAN+rVV10": -2.31, "optB88-vdW": -2.1, "RPBE": -1.96, "range": "0.35 eV, 16% of their mean size (0.21 eV without RPBE)", "signs": "agree"}, "rates": {"about": "By transition-state theory, at kT/h over the highest in free energy of the top and the two sides, with no tunnelling, diffusion or count of equivalent paths. Where two fragments meet, a constant is per site, and is to be multiplied by both coverages. The adsorbate's atoms vibrate harmonically on a rigid slab, with imaginary modes and those under 50 cm⁻¹ raised to that, which understates the entropy of what is loosely bound.", "°C": [200, 300, 400], "forward": {"rev-vdW-DF2_zero_point_change_to_the_top_eV": 0.0, "rev-vdW-DF2_prefactor_over_the_top_at_300_°C_per_s": "9.0e+12", "log10_rate_constant_per_s": {"rev-vdW-DF2": [9.0, 9.8, 10.3], "r²SCAN+rVV10": [9.9, 10.5, 10.9], "optB88-vdW": [8.5, 9.3, 9.9], "RPBE": [5.6, 6.9, 7.9], "range": [4.3, 3.6, 3.0], "range_without_RPBE": [1.4, 1.2, 1.0]}}, "backward": {"rev-vdW-DF2_zero_point_change_to_the_top_eV": 0.0, "rev-vdW-DF2_prefactor_over_the_top_at_300_°C_per_s": "3.0e+13", "log10_rate_constant_per_s": {"rev-vdW-DF2": [-14.0, -9.1, -5.7], "r²SCAN+rVV10": [-14.1, -9.2, -5.8], "optB88-vdW": [-13.3, -8.5, -5.2], "RPBE": [-14.8, -9.8, -6.2], "range": [1.5, 1.3, 1.0], "range_without_RPBE": [0.8, 0.7, 0.6]}}, "from_the_gas": {"about": "Of an ideal gas that is trapped at every collision, and then either leaves or takes this step, on 15 sites a nm².", "collisions_per_site_and_s_at_10_Pa": [4000.0, 3600.0, 3300.0], "log10_chance_per_collision": {"rev-vdW-DF2": [0.0, 0.0, 0.0], "r²SCAN+rVV10": [0.0, 0.0, 0.0], "optB88-vdW": [0.0, 0.0, 0.0], "RPBE": [0.0, -0.1, -0.3], "range": [0.0, 0.1, 0.3], "range_without_RPBE": [0.0, 0.0, 0.0]}}}, "in_rev-vdW-DF2": {"apart": {"MoBr4*": "Mo to 1 Mo and 2 Si; Br to 2 Mo", "MoBr3*": "Mo to 3 Mo and 3 Si; Br to 2 Mo (×2)", "Br*": "Br to 2 Mo"}, "along_the_path": {"before": {"eV_against_the_top_on_the_structures_mesh": 0.0, "parting_Mo1–Br2_Å": 2.51, "bonded": "Mo to 2 Mo and 1 Si; Br to 2 Mo (×2)"}, "top": {"eV_against_the_top_on_the_structures_mesh": 0.0, "parting_Mo1–Br2_Å": 2.51, "bonded": "Mo to 2 Mo and 1 Si; Br to 2 Mo (×2)"}, "after": {"eV_against_the_top_on_the_structures_mesh": -2.52, "parting_Mo1–Br2_Å": 5.35, "bonded": "Mo to 3 Mo and 3 Si; Br to 2 Mo (×3)"}}, "at_the_top": {"bonds_to_the_slab_Å": {"Mo1–Si(s)": [2.37], "Mo1–Mo(s)": [3.07, 3.1], "Br4–Mo(s)": [2.69, 2.69], "Br5–Mo(s)": [2.67, 2.67]}, "own_bonds_Å": {"Mo1–Br2": 2.51, "Mo1–Br3": 2.51, "Mo1–Br4": 2.53, "Mo1–Br5": 2.7}, "bader_charge_e": -0.9, "bader_charges_e": {"Mo1": 0.84, "Br2": -0.45, "Br3": -0.45, "Br4": -0.41, "Br5": -0.43}, "work_function_eV": {"clean": 4.92, "with_it": 5.04}, "d_band_centre_of_the_bonded_atoms_when_clean_eV": -0.32, "moment_of_the_cell_μB": 0.96, "largest_move_of_a_slab_atom_Å": 0.19, "wavenumbers_cm-1": "14i 37 38 49 59 82 104 118 129 139 142 158 222 236 237", "structure_Å": "Mo1 0.00 0.00 1.20; Br2 -1.33 -1.56 2.65; Br3 1.45 1.43 2.65; Br4 -1.83 1.74 1.34; Br5 1.99 -1.82 1.34; Si(s) 0.47 -0.38 -1.09; Mo(s) -0.40 2.27 -0.87; Mo(s) -2.25 0.28 -0.87; Mo(s) 3.21 -1.08 -0.92; Mo(s) 1.36 -3.07 -0.92"}}, "notes": ["Another path has a saddle in rev-vdW-DF2, at +0.24 eV from this top."], "doubts": ["Some of these results are doubtful; see the notes after them."], "notes_on_the_results": {"doubts": ["On PET-MAD the molecule broke as it landed in 73 of 112 tries, so it probably also has a faster way to split than this one."]}, "run_times": ["a search for a fragment's poses with the learned potential PET-MAD (59 atoms): 985 s on 16 vCPUs (Intel Xeon).", "a search for a step's saddles with the learned potential PET-MAD (59 atoms): 985 s on 16 vCPUs (Intel Xeon).", "rev-vdW-DF2 search for a saddle and its ends in our DFT code, with the learned potential PET-MAD choosing the steps, 2 runs (59 atoms): 304 to 3,315 s each on 16 vCPUs (AMD EPYC, Intel Xeon).", "rev-vdW-DF2 relaxation of a slab in our DFT code (54 atoms): 20 s on 16 vCPUs (AMD EPYC).", "rev-vdW-DF2 single point on a slab in our DFT code, with a search for lower electronic states, 3 runs (54 to 59 atoms): 14 to 201 s each on 16 vCPUs (AMD EPYC, Intel Xeon).", "r²SCAN+rVV10 single point on a slab in our DFT code, with a search for lower electronic states, 2 runs (54 to 59 atoms): 105 to 206 s each on 16 vCPUs (AMD EPYC, Intel Xeon).", "optB88-vdW single point on a slab in our DFT code, with a search for lower electronic states, 2 runs (54 to 59 atoms): 19 to 252 s each on 16 vCPUs (AMD EPYC).", "RPBE single point on a slab in our DFT code, with a search for lower electronic states, 2 runs (54 to 59 atoms): 16 to 148 s each on 16 vCPUs (AMD EPYC).", "searches for saddles and their ends with a learned potential, and not DFT (59 atoms): 26 s on one shared H100.", "rev-vdW-DF2 force constants of an adsorbate by finite differences in our DFT code (59 atoms): 1,273 s on 16 vCPUs (Intel Xeon)."]}